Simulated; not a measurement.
{"formula": "La6NiRuIn2", "space_group": "R-3", "property": "relaxed structure and formation energy", "method": {"name": "r²SCAN", "program": "dft", "known_error": "On alloys and other crystals with few anions or none in our tests, it missed measured formation enthalpies by 0.05 eV per atom and volumes by 1.5% on average. Its competing phases and elements may have used any of our builds. Put on one zero, their energies agreed within 0.13 meV per atom in nine of ten, but about one magnetic run in fifty ended in another state."}, "notes": ["A learned potential took the relaxation's first steps, and DFT finished it. No distortion of lower symmetry was looked for, except any that an order of spins or orbitals brings, so the crystal may be unstable against one.", "The hull is built from a list of measured and predicted phases of these elements, in the same method. Most of those were relaxed by a learned potential and then loosely by DFT, which in a few left the potential's cell as it was.", "In our tests the cohesive energies of 22 transition metals missed by 0.4 eV per atom on average, and a compound carries its elements' errors in proportion.", "The states at the Fermi level are averaged over about 0.1 eV.", "Our list of phases has no other structure of this formula, so none was compared."], "structure": {"cell": {"a": 7.726, "c": 18.456}, "sites": [["La", "18f", 0.0008, 0.439, 0.2502], ["Ni", "3a", 0, 0, 0], ["Ru", "3b", 0, 0, 0.5], ["In", "6c", 0, 0, 0.2479]], "relaxed_in": "r²SCAN", "before_relaxation": {"source": "a calculated one from the Alexandria database", "space_group": "P-1", "cell": {"a": 7.593, "b": 7.609, "c": 7.733, "alpha": 60.62, "beta": 60.83, "gamma": 89.97}, "sites": [["La", "2i", 0.1878, 0.6888, 0.013], ["La", "2i", 0.2505, 0.2373, 0.4973], ["La", "2i", 0.3119, 0.2022, 0.9853], ["Ni", "1a", 0, 0, 0], ["Ru", "1e", 0.5, 0.5, 0], ["In", "2i", 0.2478, 0.7526, 0.4999]]}}, "values": {"formation_energy_eV_per_atom": -0.394, "energy_above_hull_meV_per_atom": 66, "cohesive_energy_eV_per_atom": 4.33, "band_gap_eV": 0.0, "states_at_fermi_level_per_eV_per_atom": 0.83, "unenhanced_sommerfeld_coefficient_mJ_per_K2_per_mol_of_atoms": 1.96, "density_g_per_cm3": 6.39, "volume_Å3_per_atom": 31.8, "magnetic_order": "none", "dimensions_of_bonding": 3, "is_polar": false, "nearest_neighbours_Å": {"La–Ni": 2.75, "La–Ru": 2.75, "La–In": 3.39}, "neighbours": {"La": "1 Ru at 2.75 Å, 1 Ni at 2.75 Å (Ru–La–Ni 160°), 3 In (1 at 3.39, 1 at 3.80 and 1 at 3.85 Å) and 8 La (4 at 3.83, 2 at 3.94 and 2 at 3.96 Å)", "Ni": "6 La at 2.75 Å [octahedron]", "Ru": "6 La at 2.75 Å [octahedron]", "In": "9 La (3 at 3.39, 3 at 3.80 and 3 at 3.85 Å)"}, "lowest_mixture_of_other_formulas": [{"formula": "La3RuIn", "space_group": "P6_3/mmc", "share_of_atoms": 0.5, "formation_energy_eV_per_atom": -0.502, "structure_is_from": "OQMD"}, {"formula": "La12Ni6In", "space_group": "Im-3", "share_of_atoms": 0.206, "formation_energy_eV_per_atom": -0.293, "structure_is_by_analogy": true}, {"formula": "La8NiIn3", "space_group": "P6_3mc", "share_of_atoms": 0.169, "formation_energy_eV_per_atom": -0.447, "structure_is_by_analogy": true}, {"formula": "La11Ni4In9", "space_group": "Cmmm", "share_of_atoms": 0.125, "formation_energy_eV_per_atom": -0.584, "structure_is_from": "the Materials Project"}], "energy_above_that_mixture_meV_per_atom": 66}, "notes_on_the_results": {"notes": ["The crystal's relaxation began in space group P-1 with 10 atoms in the primitive cell, and ended within 0.03 Å of the higher symmetry of space group R-3.", "The formation energy is relative to double hcp La, ferromagnetic fcc Ni, hcp Ru and tetragonal In.", "No lower state came from starting with parallel or opposed spins."]}, "run_times": {"relaxation_and_ground_state": ["The learned potential PET-OMat, first guess at the structure, which DFT may not use (10 atoms): 10 s on 4 vCPUs (AMD EPYC).", "r²SCAN single point (10 atoms, 3×3×3 k-mesh, spin-polarised): 48 s on 4 vCPUs (Intel Xeon).", "r²SCAN single point, 10 runs (light settings): from 9 s (10 atoms, 5×5×5 k-mesh) to 64 s (20 atoms, 72 k-points, spin-polarised) on 16 vCPUs, summing to 4.6 min.", "r²SCAN relaxation, 2 runs (10 atoms): 37 s (7×7×7 k-mesh, 3 steps) and 55 s (5×5×5 k-mesh, 10 steps) on 16 vCPUs (AMD EPYC).", "r²SCAN single point with band energies (10 atoms, 150 k-points, bands at 421 k-points): 29 s on 16 vCPUs (Intel Xeon).", "Together these used 1.8 vCPU-hours."]}}